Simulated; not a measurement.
{"formula": "Ca2Ir2ZnAl", "space_group": "Ibam", "property": "Bader charges", "method": {"name": "r²SCAN, with Bader's analysis of the density", "program": "our DFT code", "known_error": "In our tests on over 100 crystals, our DFT code's and VASP's mean charges of an element differed by 0.01 e in the median, and by about 0.3 e at most, in perchlorates, where our DFT code's match a calculation with all the electrons."}, "notes": ["A Bader charge is not an oxidation state: in a salt it's usually smaller, and in an alloy it also counts how the atoms share the space.", "Our own script averages the atoms' charges, and gives any maximum of the density on a bond between two like atoms of a non-metal or metalloid to those atoms.", "Electrons between the atoms, as in an electride, count as an atom's unless the density has a maximum there.", "The values leave out spin–orbit coupling."], "values": {"mean_charges_e": {"Ca": 1.35, "Ir": -2.45, "Zn": 0.26, "Al": 1.95}, "mean_basin_volumes_Å3": {"Ca": 14.3, "Ir": 35.5, "Zn": 13.8, "Al": 6.4}}, "structure": {"cell": {"a": 5.853, "b": 13.933, "c": 5.877}, "sites": [["Ca", "8j", 0.2423, 0.1725, 0], ["Ir", "8j", 0.2349, 0.397, 0], ["Zn", "4a", 0, 0, 0.25], ["Al", "4b", 0.5, 0, 0.25]], "relaxed_in": "r²SCAN", "starting_structure": "a calculated one from the Alexandria database"}, "ground_state": {"method": "r²SCAN", "program": "our DFT code", "energy_above_hull_meV_per_atom": 78, "magnetic_order": "none"}, "run_times": {"this_property": ["Our DFT code, r²SCAN single point with Bader charges (12 atoms, 432 k-points): 9 s on 16 vCPUs (AMD EPYC)."]}}